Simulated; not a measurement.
{"defect": "a vacancy of Ga", "place": "6.1 Å into the GaN from interface 1, the Ga face, (0001), of GaN under Al₂SiO₅", "stack": "Al₂SiO₅ on GaN(0001)", "series": ["the Ga vacancy in a stack of Al₂SiO₅ on GaN(0001), by its depth at interface 2, the N face, (000-1), of GaN under Al₂SiO₅"], "model": "The clean cell has 275 atoms and is 11.5 × 11.5 Å in the plane. It repeats 13 Å of GaN and 11 Å of amorphous Al₂SiO₅, with no vacuum. The cell is a periodic stack of 13 Å of GaN(0001), at its own r²SCAN lattice in the plane, and 11 Å of amorphous Al₂SiO₅, of about 2.8 g/cm³. The channel's two faces have 14 Ga–O, 7 N–Al, 5 N–Si, 3 N–H and 1 Ga–H bonds. The film has just enough oxygen to close every shell. The learned potentials NEP89 and PET-MAD melted the film and cooled it over about 110 ps, with restraints that kept the faces' chosen bonds, the layers and a small dipole, and kept it from crystallising. It was chosen from several such quenches for a clean gap and a weak field in the channel, in r²SCAN. r²SCAN made and undid 12 defects in it, to let it settle, and relaxed its atoms and its period. A real interface has many local structures, and this is only one model.", "method": "Plane-wave PAW DFT in our DFT code, with waves that fade out about a cutoff of 510 eV and end at 561, the one k-point (¼, ¼, ¼) and 0.01 eV of Gaussian smearing. The meta-GGA r²SCAN and the screened hybrid HSE06 each relaxed all the atoms, at a fixed lattice. The learned potential PET-MAD, which knows no charge, relaxed 86 starts near this site and proposed 32 forms. Rough neutral single points, and then the relaxed states' orbitals, suggested which charges could be stable with the Fermi level between about -0.2 and 3.5 eV on HSE06's scale below. No charge past ±4 was tried, nor past ±2 in a cell that differs from the clean one only by an O atom or an added H. r²SCAN relaxed the likeliest forms, and some that were built by rule, with the charge +4, +3, +2, +1, 0, −1, −2 or −3. In each charge that it held, it also relaxed any new form among the lowest two that another learned potential found from those forms and 32 or more distortions. That search had two rounds, whose starts and forms are counted together, repeats included. The second had more and other distortions, and handed up to twice as many forms to r²SCAN. In the end, in the model of the images, one Gaussian and its dipole were replaced, unless that gave a lower energy, by three Gaussian charges of either sign, at the defect's centre and 4 Å above and below it, which add up to its own and are fitted to the far atoms' potential. The forms were then ranked again. HSE06 relaxed the lowest of them and further starts, with the charge +4, +3, +2, +1, 0, −1, −2 or −3. Each charge's lowest state was then solved again, in every functional, with a free spin and a search for lower electronic states. A charge counts only if it stays at the defect. Its periodic images are removed by this study's own solution of Komsa and Pasquarello's model, with a Gaussian charge and a fitted dipole between layers of calculated permittivity, lined up at the far atoms. As a check, HSE06 relaxed each state again in a cell of twice the area, without that search. A layer's band edges are calculated apart, in the same functional on a k-mesh, and lined up by the potential at its inner atoms. They are the bulk material's, and lack a thin layer's confinement, though a monolayer's are those of the lone sheet. A crystal's have r²SCAN's shift from spin–orbit coupling, which nothing else has, and a glass's lie in the tails of its bands. No energy has vibrations or temperature.", "known_errors": "Against 10 measured levels of dangling bonds at Si and SiC under SiO₂, HSE06 was 0.58 eV off on average (28% of the gap). That failed our check, as it did no better between like cases than predicting no change. On Si its +1/0 levels were on average 0.31 eV too low (28%), and its 0/−1 levels 0.13 eV too high (12%). On SiC those of a C adatom over a second-layer C, which may not be the measured centre, were 2.01 eV too high (62%). On the hollow site, which was tried afterwards, its +1/0 level was 0.43 eV too low (13%), and its 0/−1 level 0.92 eV too high (28%). Against 46 measured levels of main-group defects in bulk crystals, placed in the middle of such stacks' channels, HSE06 gave a value for 43, and was 0.13 eV off on average (7% of the gap). That missed our marks, but beat predicting no change between like cases. Against 24 measured levels of transition metals placed likewise, HSE06 was 0.18 eV off on average (13% of the gap). That passed our check. Against 9 measured levels in insulators, which are less surely assigned, HSE06 gave a value for 7, and was 0.54 eV off on average (8% of the insulator's calculated gap), mostly too low. That missed our marks, but beat predicting no change between like cases. Against 36 measured valence offsets at insulators, HSE06 was 0.73 eV off on average (36% of their size), mostly too low. That missed our marks, but beat predicting no change between like cases. HSE06's isotropic hyperfine couplings were a median of 22% from 9 measured ones. That missed our marks, but beat predicting no change between like cases. A 4×4 k-mesh moved r²SCAN's formation energies of seven defects by up to 0.03 eV (about 1%) in a stack on Si that is 12 Å wide, and a Si vacancy's by 0.18 eV (about 5%) in one of 11 Å. The search for forms had one round unless the method says two, and it can miss a lower one, above all in a glass. After one round, a harder search put some charge over 0.1 eV lower in r²SCAN in 18 of 70 random defects, by 0.55 eV on average (19% of those formation energies) and up to 1.3. After two, a third round did so in 8 of 50 others, by 0.47 eV on average (23% of those formation energies) and up to 1.0. A state with fewer than two unpaired electrons had our DFT code's light search for lower electronic states, and its standard one lowered none of 180 such states. In 139 defects, VASP's r²SCAN levels on the same structures differed by 0.02 eV on average (0.8% of the first layer's HSE06 gap).", "notes": ["In HSE06's charge +4, +3 and +2 a neighbouring N has moved into the vacant site and left its own, which makes another defect. So a level between such a charge and another joins two different defects.", "In charge +4 the atoms ended in different forms in HSE06 and r²SCAN, so part of their difference is one of structure.", "A cell of twice the area moves HSE06's energy of charge +4 by -0.21 eV, so the values aren't converged to better than that.", "HSE06's charge +1 has opposed spins, and is a broken-symmetry state."], "conventions": "Edges, levels and orbitals count from each functional's own valence edge of GaN, where that layer comes nearest to the defect. A formation energy has the Fermi level there, and exchanges atoms with α-Ga. A solid element has its r²SCAN structure, a dense k-mesh, and no spin unless it's Cr, Mn, Fe, Co or Ni. A hybrid's energy for a metal is a doubtful zero, as the program often warned there of an unstable state, and its search lowered Co and Ni by 0.1 to 0.3 eV an atom. Atoms keep their numbers in the clean stack. The near atoms' places count from the defect's centre, with z across the layers. Each is at its periodic image nearest that, so a bond may cross the cell's edge. An IAO charge is an atom's charge in our DFT code's intrinsic atomic orbitals. A distortion includes any shift of whole layers against each other, which so small a cell can exaggerate.", "the_site_in_the_clean_stack_in_HSE06": {"atoms": [{"atom": "Ga86", "bonds_angstrom": ["N 1.940", "N 1.946", "N 1.951", "N 1.952"], "bond_angles_degrees": [108.3, 108.7, 108.9, 110.2, 110.3, 110.5], "iao_charge": 0.85}], "distances_between_its_neighbours_angstrom": [3.16, 3.17, 3.17, 3.19, 3.19, 3.2]}, "band_edges_eV": {"HSE06": {"GaN": {"valence": 0.0, "conduction": 3.21}, "amorphous Al₂SiO₅": {"valence": -0.78, "conduction": 4.93}}, "HISS": {"GaN": {"valence": 0.0, "conduction": 4.06}, "amorphous Al₂SiO₅": {"valence": -1.04, "conduction": 5.72}}, "TASK": {"GaN": {"valence": 0.0, "conduction": 3.11}, "amorphous Al₂SiO₅": {"valence": -0.62, "conduction": 5.9}}, "r²SCAN": {"GaN": {"valence": 0.0, "conduction": 2.36}, "amorphous Al₂SiO₅": {"valence": -0.52, "conduction": 4.09}}, "G₀W₀ from HSE06, in the bulk crystal, on HSE06's scale, with no like correction to the defect's levels": {"known_error": "G₀W₀'s edges aren't shown to be better than the hybrids'. It has no vertex terms or vibrations, its gap of Si is 1.41 eV, or 26% over the 1.12 measured at room temperature, and a start from r²SCAN made seven crystals' gaps 6 to 15% narrower.", "GaN": {"valence": -0.8, "conduction": 3.11}}}, "lowest held charges as the Fermi level rises through the gap of GaN": {"HSE06": ["+4", "+3", "+2", "0", "−1", "−2", "−3"], "HISS": ["+4", "+3", "+2", "0", "−1", "−2", "−3"], "TASK": ["+3", "0", "−1", "−2", "−3"], "r²SCAN": ["+3", "+2", "0", "−1", "−2", "−3"]}, "charge_transition_levels": [{"charges": "+4/+3", "eV": {"HSE06": 0.16, "HISS": 0.41, "TASK": -0.65, "r²SCAN": -0.49}, "against GaN": {"in the gap": ["HSE06", "HISS"], "under the valence edge": ["TASK", "r²SCAN"]}, "in_HSE06": {"both_charges_can_be_the_lowest": true, "mass_weighted_distortion_angstrom_root_u": 7.0, "note": "The two charges differ in their bonds, so the distortion and any relaxation energy include that rebonding, which may have a barrier.", "from the edges of GaN, eV": {"over_valence": 0.16, "under_conduction": 3.05}, "from the edges of amorphous Al₂SiO₅, eV": {"over_valence": 0.94, "under_conduction": 4.77}, "at the fixed atoms of charge +4": {"vertical_level_eV": 1.25, "relaxation_energy_eV": 1.1}, "at the fixed atoms of charge +3": {"vertical_level_eV": -0.61, "relaxation_energy_eV": 0.77}, "eV in a cell of twice the area": 0.26}}, {"charges": "+3/+2", "eV": {"HSE06": 0.81, "HISS": 1.07, "TASK": 0.35, "r²SCAN": 0.27}, "against GaN": {"in the gap": ["HSE06", "HISS", "TASK", "r²SCAN"]}, "in_HSE06": {"both_charges_can_be_the_lowest": true, "note": "The two charges differ in their bonds, so the distortion and any relaxation energy include that rebonding, which may have a barrier.", "from the edges of GaN, eV": {"over_valence": 0.81, "under_conduction": 2.4}, "from the edges of amorphous Al₂SiO₅, eV": {"over_valence": 1.59, "under_conduction": 4.12}, "at the fixed atoms of charge +3": {"vertical_level_eV": 2.0, "relaxation_energy_eV": 1.19}, "at the fixed atoms of charge +2": {"vertical_level_eV": -0.07, "relaxation_energy_eV": 0.88}, "eV in a cell of twice the area": 0.89}}, {"charges": "+2/+1", "eV": {"HSE06": 1.51, "HISS": 1.48, "TASK": 0.43, "r²SCAN": 0.46}, "against GaN": {"in the gap": ["HSE06", "HISS", "TASK", "r²SCAN"]}, "in_HSE06": {"both_charges_can_be_the_lowest": false, "mass_weighted_distortion_angstrom_root_u": 13.5, "note": "The two charges differ in their bonds, so the distortion and any relaxation energy include that rebonding, which may have a barrier.", "from the edges of GaN, eV": {"over_valence": 1.51, "under_conduction": 1.7}, "from the edges of amorphous Al₂SiO₅, eV": {"over_valence": 2.3, "under_conduction": 3.42}, "at the fixed atoms of charge +2": {"vertical_level_eV": 2.77, "relaxation_energy_eV": 1.26}, "eV in a cell of twice the area": 1.51}}, {"charges": "+2/0", "eV": {"HSE06": 1.13, "HISS": 1.47, "TASK": 0.25, "r²SCAN": 0.28}, "against GaN": {"in the gap": ["HSE06", "HISS", "TASK", "r²SCAN"]}, "in_HSE06": {"both_charges_can_be_the_lowest": true, "mass_weighted_distortion_angstrom_root_u": 13.3, "note": "The two charges differ in their bonds, so the distortion and any relaxation energy include that rebonding, which may have a barrier.", "from the edges of GaN, eV": {"over_valence": 1.13, "under_conduction": 2.08}, "from the edges of amorphous Al₂SiO₅, eV": {"over_valence": 1.91, "under_conduction": 3.8}, "eV in a cell of twice the area": 1.13}}, {"charges": "+1/0", "eV": {"HSE06": 0.75, "HISS": 1.46, "TASK": 0.07, "r²SCAN": 0.09}, "against GaN": {"in the gap": ["HSE06", "HISS", "TASK", "r²SCAN"]}, "in_HSE06": {"both_charges_can_be_the_lowest": false, "mass_weighted_distortion_angstrom_root_u": 1.7, "from the edges of GaN, eV": {"over_valence": 0.75, "under_conduction": 2.46}, "from the edges of amorphous Al₂SiO₅, eV": {"over_valence": 1.53, "under_conduction": 4.19}, "at the fixed atoms of charge +1": {"vertical_level_eV": 1.13, "relaxation_energy_eV": 0.38}, "at the fixed atoms of charge 0": {"vertical_level_eV": 0.37, "relaxation_energy_eV": 0.37}, "eV in a cell of twice the area": 0.75}}, {"charges": "0/−1", "eV": {"HSE06": 1.44, "HISS": 1.7, "TASK": 0.95, "r²SCAN": 1.01}, "against GaN": {"in the gap": ["HSE06", "HISS", "TASK", "r²SCAN"]}, "in_HSE06": {"both_charges_can_be_the_lowest": true, "mass_weighted_distortion_angstrom_root_u": 1.9, "from the edges of GaN, eV": {"over_valence": 1.44, "under_conduction": 1.77}, "from the edges of amorphous Al₂SiO₅, eV": {"over_valence": 2.23, "under_conduction": 3.49}, "at the fixed atoms of charge 0": {"vertical_level_eV": 2.04, "relaxation_energy_eV": 0.59}, "at the fixed atoms of charge −1": {"vertical_level_eV": 0.94, "relaxation_energy_eV": 0.51}, "eV in a cell of twice the area": 1.45}}, {"charges": "−1/−2", "eV": {"HSE06": 1.9, "HISS": 2.33, "TASK": 1.38, "r²SCAN": 1.43}, "against GaN": {"in the gap": ["HSE06", "HISS", "TASK", "r²SCAN"]}, "in_HSE06": {"both_charges_can_be_the_lowest": true, "mass_weighted_distortion_angstrom_root_u": 1.8, "from the edges of GaN, eV": {"over_valence": 1.9, "under_conduction": 1.31}, "from the edges of amorphous Al₂SiO₅, eV": {"over_valence": 2.68, "under_conduction": 3.03}, "at the fixed atoms of charge −1": {"vertical_level_eV": 2.53, "relaxation_energy_eV": 0.63}, "at the fixed atoms of charge −2": {"vertical_level_eV": 1.34, "relaxation_energy_eV": 0.56}, "eV in a cell of twice the area": 1.87}}, {"charges": "−2/−3", "eV": {"HSE06": 2.34, "HISS": 2.79, "TASK": 1.83, "r²SCAN": 1.87}, "against GaN": {"in the gap": ["HSE06", "HISS", "TASK", "r²SCAN"]}, "in_HSE06": {"both_charges_can_be_the_lowest": true, "mass_weighted_distortion_angstrom_root_u": 1.9, "from the edges of GaN, eV": {"over_valence": 2.34, "under_conduction": 0.87}, "from the edges of amorphous Al₂SiO₅, eV": {"over_valence": 3.13, "under_conduction": 2.59}, "at the fixed atoms of charge −2": {"vertical_level_eV": 3.02, "relaxation_energy_eV": 0.67}, "at the fixed atoms of charge −3": {"vertical_level_eV": 1.74, "relaxation_energy_eV": 0.6}, "eV in a cell of twice the area": 2.3}}], "U = E(q+1) + E(q−1) − 2E(q), in eV, by q": {"+3": {"HSE06": 0.65, "HISS": 0.66, "TASK": 1.0, "r²SCAN": 0.75}, "+2": {"HSE06": 0.71, "HISS": 0.41, "TASK": 0.08, "r²SCAN": 0.19}, "+1": {"HSE06": -0.77, "HISS": -0.02, "TASK": -0.36, "r²SCAN": -0.37}, "0": {"HSE06": 0.7, "HISS": 0.24, "TASK": 0.88, "r²SCAN": 0.92}, "−1": {"HSE06": 0.45, "HISS": 0.63, "TASK": 0.43, "r²SCAN": 0.42}, "−2": {"HSE06": 0.45, "HISS": 0.46, "TASK": 0.45, "r²SCAN": 0.44}}, "charge_states": [{"charge": "+4", "formation_energy_eV": {"HSE06": 4.64, "HISS": 3.74, "r²SCAN": 7.11}, "in_HSE06": {"net_spin_moment_mu_B": 1, "atoms": [{"atom": "N68", "bonds_angstrom": {"N101": 1.417, "N72": 1.436, "N71": 1.436}, "bond_angles_degrees": [117.5, 117.6, 119.0], "iao_charge": 0.26, "iao_charge_in_the_clean_stack": -0.86}, {"atom": "N72", "bonds_angstrom": {"N68": 1.436, "Ga90": 2.058, "Ga87": 2.136, "Ga57": 2.144}, "bond_angles_degrees": [97.0, 101.4, 102.0, 108.8, 121.8, 122.4], "iao_charge": -0.53, "iao_charge_in_the_clean_stack": -0.86}, {"atom": "N101", "bonds_angstrom": {"N68": 1.417, "Ga116": 2.048, "Ga117": 2.065, "Ga113": 2.276}, "bond_angles_degrees": [98.3, 98.8, 104.0, 112.3, 113.5, 126.8], "iao_charge": -0.53, "iao_charge_in_the_clean_stack": -0.86}, {"atom": "N71", "bonds_angstrom": {"N68": 1.436, "Ga89": 2.057, "Ga85": 2.162, "Ga56": 2.169}, "bond_angles_degrees": [96.3, 101.8, 102.4, 108.2, 122.3, 122.5], "iao_charge": -0.54, "iao_charge_in_the_clean_stack": -0.85}, {"atom": "N8", "bonds_angstrom": {"Ga22": 1.886, "Ga26": 1.899, "Ga21": 1.904, "Ga53": 1.988}, "bond_angles_degrees": [88.7, 89.7, 90.7, 118.7, 119.5, 121.8], "iao_charge": -0.9, "iao_charge_in_the_clean_stack": -0.89}, {"atom": "Al177", "bonds_angstrom": {"O264": 1.691, "O242": 1.73, "O190": 1.769, "O273": 1.775}, "bond_angles_degrees": [88.7, 104.1, 105.0, 112.2, 120.3, 125.7], "iao_charge": 1.36, "iao_charge_in_the_clean_stack": 1.27}, {"atom": "Ga53", "bonds_angstrom": {"N37": 1.903, "N41": 1.91, "N36": 1.911, "N8": 1.988}, "bond_angles_degrees": [92.1, 93.2, 93.5, 119.1, 119.1, 121.0], "iao_charge": 0.87, "iao_charge_in_the_clean_stack": 0.86}, {"atom": "Ga81", "bonds_angstrom": {"N63": 1.857, "N67": 1.864, "N96": 1.874}, "bond_angles_degrees": [115.6, 116.7, 122.2], "iao_charge": 0.93, "iao_charge_in_the_clean_stack": 0.86}], "distances_across_the_defect_angstrom": {"N68–N101": 1.42, "N68–N72": 1.44, "N68–N71": 1.44, "N72–N101": 2.44, "N101–N71": 2.44, "N72–N71": 2.47}, "new_bonds_angstrom": {"N8–Ga53": 1.99, "N68–N71": 1.44, "N68–N72": 1.44, "N68–N101": 1.42}, "broken_bonds_angstrom": {"N8–Al177": 3.02, "Ga53–N68": 4.16, "N68–Ga81": 3.94, "N68–Ga82": 3.88}, "largest_move_of_a_host_atom_angstrom": {"within 5 Å": 2.42, "beyond": 0.53}, "hirshfeld_spins": {"N68": 0.42, "N101": 0.12, "N71": 0.1, "N72": 0.1}, "hyperfine_couplings_MHz": [{"atom": "N68", "isotope": "N-14", "isotropic": 62.7, "principal_values": [32.7, 32.7, 122.6]}, {"atom": "Ga90", "isotope": "Ga-69", "isotropic": 80.2, "principal_values": [67.2, 68.2, 105.3]}, {"atom": "Ga89", "isotope": "Ga-69", "isotropic": 79.1, "principal_values": [66.1, 67.1, 104.3]}, {"atom": "N101", "isotope": "N-14", "isotropic": 6.5, "principal_values": [-0.6, -0.1, 20.1]}], "localised_orbitals": [{"eV": -0.88, "spin": "up", "filling": 1.0, "share_on_the_near_atoms": 0.65, "largest_shares": {"N68": 0.2, "N101": 0.11, "N71": 0.1, "N72": 0.1}}, {"eV": 1.07, "spin": "down", "filling": 0.0, "share_on_the_near_atoms": 0.82, "largest_shares": {"N68": 0.34, "N101": 0.1, "N71": 0.09, "N72": 0.09}}, {"eV": 1.78, "spin": "up", "filling": 0.0, "share_on_the_near_atoms": 0.55, "largest_shares": {"Ga82": 0.21, "Ga81": 0.21, "N64": 0.04, "N96": 0.04}}, {"eV": 1.84, "spin": "down", "filling": 0.0, "share_on_the_near_atoms": 0.55, "largest_shares": {"Ga81": 0.2, "Ga82": 0.19, "N68": 0.06, "N96": 0.04}}], "included_correction_for_periodic_images_eV": 1.92, "near_atoms_angstrom": {"N68": [0.44, 0.13, 0.17], "N101": [0.18, 0.05, 1.56], "N71": [1.18, -0.95, -0.43], "N72": [0.49, 1.43, -0.42], "Ga57": [0.43, 1.71, -2.55], "Ga87": [-0.88, 2.98, 0.08], "Ga56": [1.28, -1.23, -2.58], "Ga85": [0.83, -3.02, 0.06], "Ga116": [1.42, -1.28, 2.51], "Ga113": [-1.78, -0.53, 2.56], "N41": [0.01, 0.01, -3.18], "Ga117": [0.5, 1.83, 2.56], "Ga89": [3.16, -0.7, 0.06], "Ga90": [2.29, 2.3, 0.07], "Ga82": [-3.34, 1.01, 0.13], "Ga81": [-2.32, -2.69, 0.09], "N96": [-2.19, -2.3, 1.92], "N67": [-0.87, -3.6, -0.64], "Ga53": [-1.82, -0.52, -3.26], "N36": [-2.25, -2.38, -3.14], "N37": [-3.18, 0.81, -3.18], "N63": [-4.03, -2.82, -0.61], "Ga26": [0.01, 0.04, -5.23], "N8": [-1.8, -0.54, -5.25], "Ga21": [-2.27, -2.38, -5.2], "Ga22": [-3.16, 0.77, -5.3], "O264": [-0.88, -1.7, -7.66], "O242": [-0.86, 1.25, -7.99], "O273": [-3.14, 0.41, -7.71], "Al177": [-1.6, -0.29, -8.26], "O190": [-1.83, -0.62, -9.98]}}, "change of HSE06's formation energy in a cell of twice the area, eV": -0.21, "higher_forms_without_the_electronic_search": {"HSE06": [{"eV_higher": 0.11, "net_spin_moment_mu_B": 1, "new_bonds_angstrom": {"N8–Ga53": 1.98, "N68–N72": 1.38, "N68–N101": 1.27}, "broken_bonds_angstrom": {"N8–Al177": 3.09, "Ga53–N68": 3.95, "N68–Ga81": 3.78, "N68–Ga82": 3.07, "N101–Ga116": 2.76, "Al223–O233": 2.76}}], "r²SCAN": [{"eV_higher": 0.03, "net_spin_moment_mu_B": 1, "new_bonds_angstrom": {"N8–Ga53": 2.0, "N68–N71": 1.4, "N68–N101": 1.28}, "broken_bonds_angstrom": {"N8–Al177": 3.04, "Ga53–N68": 3.93, "N68–Ga81": 3.07, "N68–Ga82": 3.75, "N101–Ga117": 2.77}}, {"eV_higher": 0.57, "net_spin_moment_mu_B": 1, "new_bonds_angstrom": {"N71–N72": 1.39, "N71–N101": 1.27, "Al206–O249": 2.22, "Al231–O256": 2.17}, "broken_bonds_angstrom": {"Ga56–N71": 3.72, "N71–Ga85": 3.8, "N71–Ga89": 3.1, "N101–Ga113": 2.94}}, {"eV_higher": 0.62, "net_spin_moment_mu_B": 1, "new_bonds_angstrom": {"N68–N71": 1.38, "N71–N101": 1.28, "Al206–O249": 2.19}, "broken_bonds_angstrom": {"Ga56–N71": 3.77, "N71–Ga85": 3.1, "N71–Ga89": 3.81, "N101–Ga117": 2.76}}]}}, {"charge": "+3", "formation_energy_eV": {"HSE06": 4.8, "HISS": 4.16, "r²SCAN": 6.63}, "in_HSE06": {"net_spin_moment_mu_B": 0, "atoms": [{"atom": "N68", "bonds_angstrom": {"N101": 1.266, "N72": 1.386}, "bond_angles_degrees": [120.0], "iao_charge": 0.11, "iao_charge_in_the_clean_stack": -0.86}, {"atom": "N72", "bonds_angstrom": {"N68": 1.386, "Ga87": 2.041, "Ga90": 2.055, "Ga57": 2.14}, "bond_angles_degrees": [98.5, 100.9, 102.6, 108.0, 119.8, 124.7], "iao_charge": -0.51, "iao_charge_in_the_clean_stack": -0.86}, {"atom": "N101", "bonds_angstrom": {"N68": 1.266, "Ga117": 2.005, "Ga113": 2.123}, "bond_angles_degrees": [109.1, 116.7, 117.7], "iao_charge": -0.37, "iao_charge_in_the_clean_stack": -0.86}, {"atom": "N71", "bonds_angstrom": {"Ga85": 1.847, "Ga89": 1.858, "Ga56": 1.878}, "bond_angles_degrees": [110.0, 111.1, 114.1], "iao_charge": -0.93, "iao_charge_in_the_clean_stack": -0.85}, {"atom": "N8", "bonds_angstrom": {"Ga22": 1.885, "Ga21": 1.905, "Ga26": 1.907, "Ga53": 2.003}, "bond_angles_degrees": [88.2, 88.7, 90.6, 119.3, 119.7, 121.0], "iao_charge": -0.9, "iao_charge_in_the_clean_stack": -0.89}, {"atom": "Al177", "bonds_angstrom": {"O264": 1.685, "O242": 1.728, "O273": 1.768, "O190": 1.773}, "bond_angles_degrees": [88.9, 103.5, 105.0, 111.4, 121.2, 125.7], "iao_charge": 1.36, "iao_charge_in_the_clean_stack": 1.27}, {"atom": "Ga53", "bonds_angstrom": {"N41": 1.909, "N36": 1.915, "N37": 1.919, "N8": 2.003}, "bond_angles_degrees": [92.3, 92.4, 92.5, 119.0, 120.2, 120.3], "iao_charge": 0.87, "iao_charge_in_the_clean_stack": 0.86}, {"atom": "Ga81", "bonds_angstrom": {"N67": 1.857, "N63": 1.863, "N96": 1.886}, "bond_angles_degrees": [113.8, 117.5, 120.9], "iao_charge": 0.93, "iao_charge_in_the_clean_stack": 0.86}], "distances_across_the_defect_angstrom": {"N68–N101": 1.27, "N68–N72": 1.39, "N72–N101": 2.3, "N68–N71": 2.8, "N72–N71": 3.21, "N101–N71": 3.25}, "new_bonds_angstrom": {"N8–Ga53": 2.0, "N68–N72": 1.39, "N68–N101": 1.27}, "broken_bonds_angstrom": {"N8–Al177": 3.03, "Ga53–N68": 3.96, "N68–Ga81": 3.76, "N68–Ga82": 3.0, "N101–Ga116": 2.76}, "largest_move_of_a_host_atom_angstrom": {"within 5 Å": 2.02, "beyond": 0.54}, "localised_orbitals": [{"eV": -0.42, "spin": "both", "filling": 1.0, "share_on_the_near_atoms": 0.72, "largest_shares": {"N71": 0.55}}, {"eV": 1.8, "spin": "both", "filling": 0.0, "share_on_the_near_atoms": 0.81, "largest_shares": {"N68": 0.31, "N101": 0.19, "N72": 0.07, "Ga116": 0.07}}, {"eV": 2.35, "spin": "both", "filling": 0.0, "share_on_the_near_atoms": 0.57, "largest_shares": {"Ga81": 0.22, "Ga82": 0.15, "N68": 0.08, "N63": 0.05}}], "included_correction_for_periodic_images_eV": 1.08, "near_atoms_angstrom": {"N68": [-0.33, 0.6, 0.28], "N101": [-0.19, 0.42, 1.53], "N72": [0.34, 1.63, -0.36], "N71": [1.43, -1.38, -0.64], "Ga57": [0.4, 1.69, -2.5], "Ga56": [1.35, -1.33, -2.51], "N41": [0.07, -0.03, -3.15], "Ga113": [-1.81, -0.48, 2.55], "Ga90": [2.24, 2.25, 0.1], "Ga89": [3.09, -0.81, -0.03], "Ga85": [0.94, -3.05, -0.03], "Ga87": [-0.95, 3.15, 0.09], "Ga117": [0.5, 1.97, 2.61], "Ga116": [1.56, -1.44, 2.56], "Ga82": [-3.3, 1.03, 0.13], "Ga81": [-2.24, -2.64, 0.07], "N96": [-2.18, -2.25, 1.91], "Ga53": [-1.77, -0.54, -3.23], "N67": [-0.83, -3.62, -0.65], "N37": [-3.15, 0.8, -3.16], "N36": [-2.22, -2.4, -3.15], "N63": [-3.97, -2.81, -0.6], "Ga26": [0.06, 0.01, -5.17], "N8": [-1.77, -0.54, -5.23], "Ga21": [-2.24, -2.39, -5.19], "Ga22": [-3.14, 0.76, -5.25], "O264": [-0.89, -1.69, -7.66], "O242": [-0.85, 1.26, -8.0], "O273": [-3.13, 0.41, -7.7], "Al177": [-1.59, -0.28, -8.25], "O190": [-1.82, -0.61, -9.97]}}, "change of HSE06's formation energy in a cell of twice the area, eV": -0.1, "higher_forms_without_the_electronic_search": {"HSE06": [{"eV_higher": 0.05, "net_spin_moment_mu_B": 0, "new_bonds_angstrom": {"N8–Ga53": 2.0, "N68–N71": 1.39, "N68–N101": 1.26}, "broken_bonds_angstrom": {"N8–Al177": 3.07, "Ga53–N68": 3.92, "N68–Ga81": 3.0, "N68–Ga82": 3.77, "N101–Ga117": 2.84, "Al223–O233": 2.62}}], "r²SCAN": [{"eV_higher": 0.07, "net_spin_moment_mu_B": 0, "new_bonds_angstrom": {"N8–Ga53": 2.01, "N68–N71": 1.41, "N68–N101": 1.29}, "broken_bonds_angstrom": {"N8–Al177": 3.03, "Ga53–N68": 3.94, "N68–Ga81": 3.05, "N68–Ga82": 3.72, "N101–Ga117": 2.71}}, {"eV_higher": 0.5, "net_spin_moment_mu_B": 0, "new_bonds_angstrom": {"N71–N72": 1.42, "N72–N101": 1.28}, "broken_bonds_angstrom": {"Ga57–N72": 3.75, "N72–Ga87": 3.77, "N72–Ga90": 3.05, "N101–Ga113": 2.92}}, {"eV_higher": 0.57, "net_spin_moment_mu_B": 0, "new_bonds_angstrom": {"N68–N71": 1.55, "N71–N72": 1.57, "N71–N101": 1.57}, "broken_bonds_angstrom": {"Ga56–N71": 3.69, "N71–Ga85": 3.63, "N71–Ga89": 3.66}}, {"eV_higher": 0.76, "net_spin_moment_mu_B": 0, "new_bonds_angstrom": {"N68–N71": 1.4, "N68–N72": 1.39, "N68–N101": 1.31, "Ga81–Ga82": 2.83}, "broken_bonds_angstrom": {"Ga53–N68": 3.83, "N68–Ga81": 3.72, "N68–Ga82": 3.66, "N101–Ga113": 2.87}}, {"eV_higher": 0.81, "net_spin_moment_mu_B": 0, "new_bonds_angstrom": {"N68–N71": 1.38, "N71–N72": 1.4, "N71–N101": 1.34}, "broken_bonds_angstrom": {"Ga56–N71": 3.78, "N71–Ga85": 3.71, "N71–Ga89": 3.73, "N101–Ga116": 2.55}}]}}, {"charge": "+2", "formation_energy_eV": {"HSE06": 5.61, "HISS": 5.23, "r²SCAN": 6.9}, "in_HSE06": {"net_spin_moment_mu_B": 1, "atoms": [{"atom": "N68", "bonds_angstrom": {"N101": 1.425, "N72": 1.435}, "bond_angles_degrees": [117.9], "iao_charge": -0.04, "iao_charge_in_the_clean_stack": -0.86}, {"atom": "N72", "bonds_angstrom": {"N68": 1.435, "Ga87": 1.995, "Ga90": 2.031, "Ga57": 2.13}, "bond_angles_degrees": [99.6, 100.1, 102.0, 108.1, 119.1, 125.5], "iao_charge": -0.52, "iao_charge_in_the_clean_stack": -0.86}, {"atom": "N101", "bonds_angstrom": {"N68": 1.425, "Ga117": 1.987, "Ga113": 2.049, "Ga116": 2.116}, "bond_angles_degrees": [100.4, 104.8, 107.0, 107.0, 110.0, 126.1], "iao_charge": -0.51, "iao_charge_in_the_clean_stack": -0.86}, {"atom": "N71", "bonds_angstrom": {"Ga85": 1.847, "Ga89": 1.858, "Ga56": 1.866}, "bond_angles_degrees": [110.8, 112.2, 115.3], "iao_charge": -0.92, "iao_charge_in_the_clean_stack": -0.85}, {"atom": "N8", "bonds_angstrom": {"Ga22": 1.884, "Ga21": 1.905, "Ga26": 1.905, "Ga53": 1.997}, "bond_angles_degrees": [88.2, 89.0, 91.0, 119.6, 119.9, 120.5], "iao_charge": -0.9, "iao_charge_in_the_clean_stack": -0.89}, {"atom": "Al177", "bonds_angstrom": {"O264": 1.673, "O242": 1.73, "O273": 1.759, "O190": 1.774}, "bond_angles_degrees": [89.3, 103.4, 107.0, 113.5, 121.4, 121.9], "iao_charge": 1.36, "iao_charge_in_the_clean_stack": 1.27}, {"atom": "Ga53", "bonds_angstrom": {"N41": 1.911, "N36": 1.918, "N37": 1.922, "N8": 1.997}, "bond_angles_degrees": [91.7, 92.2, 92.2, 118.8, 120.4, 120.5], "iao_charge": 0.87, "iao_charge_in_the_clean_stack": 0.86}, {"atom": "Ga81", "bonds_angstrom": {"N67": 1.862, "N63": 1.868, "N96": 1.882}, "bond_angles_degrees": [113.4, 119.0, 119.8], "iao_charge": 0.93, "iao_charge_in_the_clean_stack": 0.86}], "distances_across_the_defect_angstrom": {"N68–N101": 1.43, "N68–N72": 1.44, "N72–N101": 2.45, "N68–N71": 2.83, "N72–N71": 3.24, "N101–N71": 3.24}, "new_bonds_angstrom": {"N8–Ga53": 2.0, "N68–N72": 1.44, "N68–N101": 1.43}, "broken_bonds_angstrom": {"N8–Al177": 3.08, "Ga53–N68": 3.96, "N68–Ga81": 3.67, "N68–Ga82": 2.91, "Al223–O233": 2.75}, "largest_move_of_a_host_atom_angstrom": {"within 5 Å": 1.99, "beyond": 0.56}, "hirshfeld_spins": {"N68": 0.59, "N72": 0.09}, "hyperfine_couplings_MHz": [{"atom": "Ga116", "isotope": "Ga-69", "isotropic": 197.7, "principal_values": [184.0, 184.3, 225.0]}, {"atom": "Ga87", "isotope": "Ga-69", "isotropic": 165.4, "principal_values": [153.8, 155.5, 186.7]}, {"atom": "N68", "isotope": "N-14", "isotropic": 54.6, "principal_values": [16.3, 16.4, 131.0]}, {"atom": "N72", "isotope": "N-14", "isotropic": 0.5, "principal_values": [-4.5, -3.6, 9.6]}], "localised_orbitals": [{"eV": -0.22, "spin": "up", "filling": 1.0, "share_on_the_near_atoms": 0.7, "largest_shares": {"N71": 0.26, "N68": 0.14, "N101": 0.1, "N72": 0.08}}, {"eV": -0.01, "spin": "down", "filling": 1.0, "share_on_the_near_atoms": 0.75, "largest_shares": {"N71": 0.57}}, {"eV": 0.11, "spin": "up", "filling": 1.0, "share_on_the_near_atoms": 0.8, "largest_shares": {"N71": 0.33, "N68": 0.22, "N72": 0.07, "N101": 0.06}}, {"eV": 2.59, "spin": "down", "filling": 0.0, "share_on_the_near_atoms": 0.62, "largest_shares": {"Ga82": 0.19, "N68": 0.16, "Ga81": 0.14, "N64": 0.04}}, {"eV": 2.61, "spin": "up", "filling": 0.0, "share_on_the_near_atoms": 0.55, "largest_shares": {"Ga81": 0.21, "Ga82": 0.18, "N68": 0.06, "N64": 0.05}}, {"eV": 2.83, "spin": "down", "filling": 0.0, "share_on_the_near_atoms": 0.77, "largest_shares": {"N68": 0.38, "Ga81": 0.09, "N72": 0.06}}], "included_correction_for_periodic_images_eV": 0.47, "near_atoms_angstrom": {"N68": [-0.34, 0.51, 0.33], "N72": [0.34, 1.6, -0.31], "N101": [-0.03, 0.24, 1.69], "N71": [1.48, -1.41, -0.65], "Ga57": [0.42, 1.66, -2.44], "Ga116": [1.35, -1.21, 2.39], "N41": [0.09, -0.05, -3.14], "Ga90": [2.23, 2.21, 0.12], "Ga113": [-1.75, -0.45, 2.57], "Ga56": [1.37, -1.34, -2.51], "Ga85": [0.95, -3.07, -0.02], "Ga89": [3.12, -0.81, -0.01], "Ga87": [-0.9, 3.1, 0.11], "Ga117": [0.47, 1.91, 2.63], "Ga82": [-3.21, 1.0, 0.15], "Ga81": [-2.22, -2.64, 0.09], "N96": [-2.18, -2.24, 1.93], "Ga53": [-1.75, -0.55, -3.21], "N67": [-0.82, -3.62, -0.65], "N37": [-3.13, 0.8, -3.16], "N36": [-2.21, -2.41, -3.14], "N63": [-3.95, -2.82, -0.6], "Ga26": [0.08, -0.01, -5.15], "N8": [-1.75, -0.55, -5.21], "Ga21": [-2.22, -2.39, -5.18], "Ga22": [-3.11, 0.75, -5.24], "O264": [-1.01, -1.68, -7.63], "O242": [-0.84, 1.26, -8.02], "O273": [-3.13, 0.45, -7.7], "Al177": [-1.63, -0.26, -8.28], "O190": [-1.86, -0.66, -9.99]}}, "change of HSE06's formation energy in a cell of twice the area, eV": -0.02, "higher_forms_without_the_electronic_search": {"HSE06": [{"eV_higher": 0.17, "net_spin_moment_mu_B": 1, "new_bonds_angstrom": {"N8–Ga53": 2.01, "N68–N71": 1.44, "N68–N101": 1.43}, "broken_bonds_angstrom": {"N8–Al177": 3.03, "Ga53–N68": 3.94, "N68–Ga81": 2.94, "N68–Ga82": 3.66}}], "r²SCAN": [{"eV_higher": 0.14, "net_spin_moment_mu_B": 1, "new_bonds_angstrom": {"N8–Ga53": 2.02, "N68–N71": 1.46, "N68–N101": 1.44}, "broken_bonds_angstrom": {"N8–Al177": 3.03, "Ga53–N68": 3.92, "N68–Ga81": 2.94, "N68–Ga82": 3.62}}, {"eV_higher": 0.44, "net_spin_moment_mu_B": 1, "new_bonds_angstrom": {"N8–Ga53": 2.04, "N68–N71": 1.57, "N68–N72": 1.56, "N68–N101": 1.56}, "broken_bonds_angstrom": {"N8–Al177": 3.03, "Ga53–N68": 3.89, "N68–Ga81": 3.41, "N68–Ga82": 3.34}}, {"eV_higher": 0.49, "net_spin_moment_mu_B": 1, "new_bonds_angstrom": {"N68–N71": 1.44, "N71–N72": 1.45, "N71–N101": 1.45}, "broken_bonds_angstrom": {"Ga56–N71": 3.62, "N71–Ga85": 3.58, "N71–Ga89": 3.59}}, {"eV_higher": 0.52, "net_spin_moment_mu_B": 1, "new_bonds_angstrom": {"N68–N72": 1.44, "N71–N72": 1.46, "N72–N101": 1.44}, "broken_bonds_angstrom": {"Ga57–N72": 3.58, "N72–Ga87": 3.55, "N72–Ga90": 3.6}}, {"eV_higher": 0.57, "net_spin_moment_mu_B": 1, "new_bonds_angstrom": {"N68–N71": 1.46, "N68–N72": 1.45, "N68–N101": 1.42}, "broken_bonds_angstrom": {"Ga53–N68": 3.64, "N68–Ga81": 3.57, "N68–Ga82": 3.5}}, {"eV_higher": 0.65, "net_spin_moment_mu_B": 1, "new_bonds_angstrom": {"N68–N72": 1.35, "N72–N101": 1.32}, "broken_bonds_angstrom": {"Ga57–N72": 3.57, "N72–Ga87": 3.3, "N72–Ga90": 3.57, "N101–Ga117": 2.36}}, {"eV_higher": 0.7, "net_spin_moment_mu_B": 1, "new_bonds_angstrom": {"N71–N72": 1.46, "N71–N101": 1.44}, "broken_bonds_angstrom": {"Ga56–N71": 3.72, "N71–Ga85": 3.67, "N71–Ga89": 3.02}}, {"eV_higher": 0.94, "net_spin_moment_mu_B": 1, "new_bonds_angstrom": {"N71–N101": 1.21}, "broken_bonds_angstrom": {"Ga56–N71": 3.72, "N71–Ga85": 3.22, "N71–Ga89": 3.24}}, {"eV_higher": 2.03, "net_spin_moment_mu_B": 1, "new_bonds_angstrom": {"N72–N101": 1.43}, "broken_bonds_angstrom": {"Ga57–N72": 3.59}}]}}, {"charge": "+1", "formation_energy_eV": {"HSE06": 7.12, "HISS": 6.71, "r²SCAN": 7.36}, "in_HSE06": {"net_spin_moment_mu_B": 0, "atoms": [{"atom": "N68", "bonds_angstrom": {"Ga81": 1.93, "Ga82": 1.931, "Ga53": 1.957}, "bond_angles_degrees": [115.0, 116.0, 116.1], "iao_charge": -0.58, "iao_charge_in_the_clean_stack": -0.86}, {"atom": "N72", "bonds_angstrom": {"Ga87": 1.932, "Ga90": 1.934, "Ga57": 1.949}, "bond_angles_degrees": [114.9, 114.9, 117.1], "iao_charge": -0.58, "iao_charge_in_the_clean_stack": -0.86}, {"atom": "N101", "bonds_angstrom": {"Ga116": 1.938, "Ga117": 1.94, "Ga113": 1.951}, "bond_angles_degrees": [115.4, 115.5, 116.0], "iao_charge": -0.58, "iao_charge_in_the_clean_stack": -0.86}, {"atom": "N71", "bonds_angstrom": {"Ga85": 1.935, "Ga89": 1.937, "Ga56": 1.949}, "bond_angles_degrees": [114.8, 115.2, 117.3], "iao_charge": -0.58, "iao_charge_in_the_clean_stack": -0.85}], "distances_across_the_defect_angstrom": {"N72–N101": 3.56, "N68–N101": 3.56, "N101–N71": 3.6, "N68–N72": 3.61, "N68–N71": 3.62, "N72–N71": 3.63}, "largest_move_of_a_host_atom_angstrom": {"within 5 Å": 0.28, "beyond": 0.03}, "hirshfeld_spins": {"N68": 0.76, "N72": 0.76, "N71": -0.76, "N101": -0.75}, "localised_orbitals": [{"eV": 1.3, "spin": "up", "filling": 0.0, "share_on_the_near_atoms": 0.81, "largest_shares": {"N101": 0.35, "N71": 0.34}}, {"eV": 1.35, "spin": "down", "filling": 0.0, "share_on_the_near_atoms": 0.82, "largest_shares": {"N72": 0.39, "N68": 0.3}}, {"eV": 1.76, "spin": "up", "filling": 0.0, "share_on_the_near_atoms": 0.82, "largest_shares": {"N71": 0.37, "N101": 0.35}}], "included_correction_for_periodic_images_eV": 0.12, "near_atoms_angstrom": {"N68": [-1.99, -0.57, -0.71], "N101": [-0.01, 0.0, 2.19], "N72": [0.51, 2.03, -0.68], "N71": [1.53, -1.45, -0.71], "Ga116": [1.38, -1.3, 2.54], "N41": [0.02, 0.01, -3.17], "Ga82": [-3.09, 0.81, 0.06], "Ga57": [0.45, 1.79, -2.62], "Ga81": [-2.2, -2.34, 0.03], "Ga117": [0.45, 1.84, 2.6], "Ga53": [-1.77, -0.51, -2.66], "Ga56": [1.35, -1.28, -2.65], "Ga85": [0.87, -3.12, 0.02], "Ga87": [-0.93, 3.11, 0.04], "Ga90": [2.27, 2.31, 0.05], "Ga89": [3.17, -0.74, 0.03], "Ga113": [-1.83, -0.53, 2.67]}}, "change of HSE06's formation energy in a cell of twice the area, eV": -0.02, "higher_forms_without_the_electronic_search": {"HSE06": [{"eV_higher": 0.05, "net_spin_moment_mu_B": 4}], "r²SCAN": [{"eV_higher": 0.06, "net_spin_moment_mu_B": 4}, {"eV_higher": 0.43, "net_spin_moment_mu_B": 0, "new_bonds_angstrom": {"N68–N72": 1.38, "N72–N101": 1.4}, "broken_bonds_angstrom": {"Ga57–N72": 3.42, "N72–Ga87": 3.08, "N72–Ga90": 3.44}}, {"eV_higher": 0.47, "net_spin_moment_mu_B": 0, "new_bonds_angstrom": {"N68–N71": 1.54, "N71–N72": 1.56, "N71–N101": 1.57}, "broken_bonds_angstrom": {"Ga56–N71": 3.37, "N71–Ga85": 3.35, "N71–Ga89": 3.37}}, {"eV_higher": 0.52, "net_spin_moment_mu_B": 0, "new_bonds_angstrom": {"N68–N71": 1.57, "N68–N72": 1.56, "N68–N101": 1.56}, "broken_bonds_angstrom": {"Ga53–N68": 3.38, "N68–Ga81": 3.34, "N68–Ga82": 3.27}}, {"eV_higher": 0.65, "net_spin_moment_mu_B": 0, "new_bonds_angstrom": {"N72–N101": 1.2}, "broken_bonds_angstrom": {"Ga57–N72": 3.54, "N72–Ga87": 3.12, "N72–Ga90": 3.15, "N101–Ga117": 2.36}}, {"eV_higher": 0.71, "net_spin_moment_mu_B": 0, "new_bonds_angstrom": {"N8–Ga53": 2.08, "N68–N71": 1.57, "N68–N72": 1.56, "N68–N101": 1.56, "Ga81–Ga82": 2.67}, "broken_bonds_angstrom": {"N8–Al177": 3.02, "Ga53–N68": 3.88, "N68–Ga81": 3.27, "N68–Ga82": 3.2}}, {"eV_higher": 0.8, "net_spin_moment_mu_B": 2, "new_bonds_angstrom": {"N68–N71": 1.42, "N71–N101": 1.43}, "broken_bonds_angstrom": {"Ga56–N71": 3.61, "N71–Ga85": 3.39, "N71–Ga89": 3.6}}, {"eV_higher": 0.96, "net_spin_moment_mu_B": 0, "new_bonds_angstrom": {"N8–Ga53": 2.02, "N68–N72": 1.57, "N68–N101": 1.52}, "broken_bonds_angstrom": {"N8–Al177": 3.07, "Ga53–N68": 3.79, "N68–Ga81": 3.44, "N68–Ga82": 2.38, "Al223–O233": 2.68}}, {"eV_higher": 1.37, "net_spin_moment_mu_B": 0}, {"eV_higher": 2.25, "net_spin_moment_mu_B": 0, "new_bonds_angstrom": {"N64–N68": 1.67}, "broken_bonds_angstrom": {"N64–Ga79": 2.99}}]}}, {"charge": "0", "formation_energy_eV": {"HSE06": 7.86, "HISS": 8.17, "r²SCAN": 7.45}, "in_HSE06": {"net_spin_moment_mu_B": 3, "atoms": [{"atom": "N68", "bonds_angstrom": {"Ga82": 1.914, "Ga81": 1.915, "Ga53": 1.933}, "bond_angles_degrees": [114.1, 115.4, 115.5], "iao_charge": -0.64, "iao_charge_in_the_clean_stack": -0.86}, {"atom": "N72", "bonds_angstrom": {"Ga87": 1.913, "Ga90": 1.916, "Ga57": 1.924}, "bond_angles_degrees": [113.9, 114.0, 116.0], "iao_charge": -0.65, "iao_charge_in_the_clean_stack": -0.86}, {"atom": "N101", "bonds_angstrom": {"Ga116": 1.909, "Ga117": 1.914, "Ga113": 1.923}, "bond_angles_degrees": [114.0, 114.2, 114.7], "iao_charge": -0.69, "iao_charge_in_the_clean_stack": -0.86}, {"atom": "N71", "bonds_angstrom": {"Ga85": 1.914, "Ga89": 1.917, "Ga56": 1.925}, "bond_angles_degrees": [113.7, 114.2, 116.4], "iao_charge": -0.66, "iao_charge_in_the_clean_stack": -0.85}], "distances_across_the_defect_angstrom": {"N72–N101": 3.43, "N68–N101": 3.45, "N101–N71": 3.47, "N68–N72": 3.51, "N72–N71": 3.53, "N68–N71": 3.53}, "largest_move_of_a_host_atom_angstrom": {"within 5 Å": 0.21, "beyond": 0.02}, "hirshfeld_spins": {"N68": 0.65, "N72": 0.62, "N71": 0.6, "N101": 0.54}, "hyperfine_couplings_MHz": [{"atom": "N68", "isotope": "N-14", "isotropic": 12.8, "principal_values": [1.5, 1.5, 35.4]}, {"atom": "N72", "isotope": "N-14", "isotropic": 13.0, "principal_values": [2.1, 2.2, 34.7]}, {"atom": "N71", "isotope": "N-14", "isotropic": 12.7, "principal_values": [2.1, 2.1, 33.9]}, {"atom": "N101", "isotope": "N-14", "isotropic": 13.4, "principal_values": [3.9, 4.0, 32.4]}], "localised_orbitals": [{"eV": 0.55, "spin": "down", "filling": 1.0, "share_on_the_near_atoms": 0.77, "largest_shares": {"N101": 0.22, "N71": 0.17, "N72": 0.15, "N68": 0.13}}, {"eV": 1.83, "spin": "down", "filling": 0.0, "share_on_the_near_atoms": 0.82, "largest_shares": {"N101": 0.33, "N71": 0.33, "N72": 0.06}}, {"eV": 1.89, "spin": "down", "filling": 0.0, "share_on_the_near_atoms": 0.83, "largest_shares": {"N72": 0.43, "N101": 0.12, "N71": 0.11, "N68": 0.07}}, {"eV": 2.01, "spin": "down", "filling": 0.0, "share_on_the_near_atoms": 0.82, "largest_shares": {"N68": 0.5, "N71": 0.11}}], "included_correction_for_periodic_images_eV": 0.0, "near_atoms_angstrom": {"N101": [-0.01, 0.0, 2.1], "N68": [-1.94, -0.56, -0.69], "N72": [0.49, 1.98, -0.66], "N71": [1.48, -1.41, -0.68], "Ga116": [1.35, -1.27, 2.51], "Ga57": [0.44, 1.78, -2.57], "Ga82": [-3.07, 0.8, 0.05], "Ga117": [0.44, 1.8, 2.57], "Ga81": [-2.19, -2.32, 0.02], "Ga56": [1.33, -1.27, -2.6], "N41": [0.02, 0.01, -3.19], "Ga53": [-1.75, -0.51, -2.62], "Ga87": [-0.91, 3.08, 0.04], "Ga85": [0.87, -3.09, 0.01], "Ga90": [2.24, 2.29, 0.05], "Ga113": [-1.79, -0.52, 2.62], "Ga89": [3.13, -0.75, 0.02]}}, "change of HSE06's formation energy in a cell of twice the area, eV": -0.02, "higher_forms_without_the_electronic_search": {"HSE06": [{"eV_higher": 0.06, "net_spin_moment_mu_B": 1}], "r²SCAN": [{"eV_higher": 0.14, "net_spin_moment_mu_B": 1}]}}, {"charge": "−1", "formation_energy_eV": {"HSE06": 9.31, "HISS": 9.87, "r²SCAN": 8.45}, "in_HSE06": {"net_spin_moment_mu_B": 2, "atoms": [{"atom": "N68", "bonds_angstrom": {"Ga82": 1.919, "Ga81": 1.921, "Ga53": 1.935}, "bond_angles_degrees": [115.2, 116.2, 117.3], "iao_charge": -0.58, "iao_charge_in_the_clean_stack": -0.86}, {"atom": "N72", "bonds_angstrom": {"Ga87": 1.92, "Ga90": 1.925, "Ga57": 1.929}, "bond_angles_degrees": [115.2, 116.2, 116.9], "iao_charge": -0.58, "iao_charge_in_the_clean_stack": -0.86}, {"atom": "N101", "bonds_angstrom": {"Ga117": 1.863, "Ga113": 1.865, "Ga116": 1.87}, "bond_angles_degrees": [112.4, 113.4, 114.0], "iao_charge": -0.9, "iao_charge_in_the_clean_stack": -0.86}, {"atom": "N71", "bonds_angstrom": {"Ga56": 1.857, "Ga85": 1.86, "Ga89": 1.863}, "bond_angles_degrees": [112.6, 113.1, 113.7], "iao_charge": -0.91, "iao_charge_in_the_clean_stack": -0.85}], "distances_across_the_defect_angstrom": {"N101–N71": 3.42, "N72–N101": 3.45, "N68–N101": 3.45, "N68–N71": 3.52, "N72–N71": 3.53, "N68–N72": 3.6}, "largest_move_of_a_host_atom_angstrom": {"within 5 Å": 0.26, "beyond": 0.11}, "hirshfeld_spins": {"N68": 0.74, "N72": 0.74}, "hyperfine_couplings_MHz": [{"atom": "N72", "isotope": "N-14", "isotropic": 19.0, "principal_values": [-0.4, -0.2, 57.6]}, {"atom": "N68", "isotope": "N-14", "isotropic": 18.9, "principal_values": [-0.5, -0.4, 57.5]}, {"atom": "N101", "isotope": "N-14", "isotropic": 4.8, "principal_values": [2.8, 3.1, 8.4]}, {"atom": "N71", "isotope": "N-14", "isotropic": 2.9, "principal_values": [1.6, 1.8, 5.5]}], "localised_orbitals": [{"eV": 0.55, "spin": "down", "filling": 1.0, "share_on_the_near_atoms": 0.71, "largest_shares": {"N71": 0.27, "N101": 0.26, "N68": 0.04, "N72": 0.04}}, {"eV": 0.56, "spin": "up", "filling": 1.0, "share_on_the_near_atoms": 0.68, "largest_shares": {"N101": 0.33, "N71": 0.23}}, {"eV": 0.93, "spin": "up", "filling": 1.0, "share_on_the_near_atoms": 0.75, "largest_shares": {"N71": 0.37, "N101": 0.28}}, {"eV": 1.16, "spin": "down", "filling": 1.0, "share_on_the_near_atoms": 0.77, "largest_shares": {"N101": 0.34, "N71": 0.34}}, {"eV": 2.34, "spin": "down", "filling": 0.0, "share_on_the_near_atoms": 0.83, "largest_shares": {"N72": 0.38, "N68": 0.25}}, {"eV": 2.59, "spin": "down", "filling": 0.0, "share_on_the_near_atoms": 0.82, "largest_shares": {"N68": 0.42, "N72": 0.3}}], "included_correction_for_periodic_images_eV": 0.13, "near_atoms_angstrom": {"N101": [-0.03, 0.03, 2.07], "N71": [1.44, -1.37, -0.68], "N68": [-1.99, -0.57, -0.71], "N72": [0.5, 2.03, -0.68], "Ga116": [1.3, -1.22, 2.48], "Ga56": [1.35, -1.29, -2.53], "Ga85": [0.91, -3.02, -0.01], "Ga117": [0.43, 1.75, 2.59], "Ga89": [3.07, -0.78, 0.0], "Ga57": [0.45, 1.77, -2.59], "Ga82": [-3.07, 0.8, 0.07], "Ga113": [-1.74, -0.5, 2.62], "Ga81": [-2.17, -2.33, 0.04], "N41": [0.02, 0.0, -3.19], "Ga53": [-1.74, -0.52, -2.63], "Ga90": [2.26, 2.28, 0.06], "Ga87": [-0.91, 3.09, 0.07]}}, "change of HSE06's formation energy in a cell of twice the area, eV": -0.01, "higher_forms_without_the_electronic_search": {"r²SCAN": [{"eV_higher": 0.59, "net_spin_moment_mu_B": 0}, {"eV_higher": 2.08, "net_spin_moment_mu_B": 0, "new_bonds_angstrom": {"N64–N68": 1.67}, "broken_bonds_angstrom": {"N64–Ga79": 3.0}}]}}, {"charge": "−2", "formation_energy_eV": {"HSE06": 11.2, "HISS": 12.21, "r²SCAN": 9.89}, "in_HSE06": {"net_spin_moment_mu_B": 1, "atoms": [{"atom": "N68", "bonds_angstrom": {"Ga81": 1.917, "Ga82": 1.917, "Ga53": 1.931}, "bond_angles_degrees": [115.6, 117.0, 117.3], "iao_charge": -0.57, "iao_charge_in_the_clean_stack": -0.86}, {"atom": "N72", "bonds_angstrom": {"Ga87": 1.844, "Ga57": 1.847, "Ga90": 1.853}, "bond_angles_degrees": [112.7, 114.1, 114.7], "iao_charge": -0.91, "iao_charge_in_the_clean_stack": -0.86}, {"atom": "N101", "bonds_angstrom": {"Ga113": 1.847, "Ga116": 1.852, "Ga117": 1.855}, "bond_angles_degrees": [114.1, 115.6, 116.0], "iao_charge": -0.92, "iao_charge_in_the_clean_stack": -0.86}, {"atom": "N71", "bonds_angstrom": {"Ga85": 1.847, "Ga56": 1.851, "Ga89": 1.855}, "bond_angles_degrees": [113.2, 113.8, 115.2], "iao_charge": -0.91, "iao_charge_in_the_clean_stack": -0.85}], "distances_across_the_defect_angstrom": {"N72–N101": 3.44, "N101–N71": 3.49, "N72–N71": 3.49, "N68–N101": 3.52, "N68–N72": 3.53, "N68–N71": 3.56}, "largest_move_of_a_host_atom_angstrom": {"within 5 Å": 0.26, "beyond": 0.13}, "hirshfeld_spins": {"N68": 0.75}, "hyperfine_couplings_MHz": [{"atom": "N68", "isotope": "N-14", "isotropic": 38.3, "principal_values": [-0.9, -0.8, 116.5]}, {"atom": "Ga82", "isotope": "Ga-69", "isotropic": -105.7, "principal_values": [-107.1, -106.9, -103.1]}, {"atom": "Ga81", "isotope": "Ga-69", "isotropic": -104.8, "principal_values": [-106.3, -106.0, -102.1]}, {"atom": "Ga53", "isotope": "Ga-69", "isotropic": -98.6, "principal_values": [-103.9, -100.2, -91.8]}], "localised_orbitals": [{"eV": 1.43, "spin": "up", "filling": 1.0, "share_on_the_near_atoms": 0.77, "largest_shares": {"N101": 0.32, "N71": 0.28, "N72": 0.08}}, {"eV": 1.49, "spin": "up", "filling": 1.0, "share_on_the_near_atoms": 0.77, "largest_shares": {"N72": 0.37, "N71": 0.17, "N101": 0.13}}, {"eV": 1.5, "spin": "down", "filling": 1.0, "share_on_the_near_atoms": 0.78, "largest_shares": {"N71": 0.29, "N101": 0.27, "N72": 0.13}}, {"eV": 1.55, "spin": "down", "filling": 1.0, "share_on_the_near_atoms": 0.78, "largest_shares": {"N72": 0.33, "N101": 0.19, "N71": 0.16}}, {"eV": 2.89, "spin": "down", "filling": 0.0, "share_on_the_near_atoms": 0.83, "largest_shares": {"N68": 0.68}}], "included_correction_for_periodic_images_eV": 0.5, "near_atoms_angstrom": {"N72": [0.47, 1.95, -0.65], "N71": [1.46, -1.41, -0.68], "N101": [-0.03, 0.0, 2.15], "N68": [-2.0, -0.57, -0.71], "Ga116": [1.3, -1.23, 2.48], "Ga57": [0.45, 1.79, -2.49], "Ga56": [1.34, -1.28, -2.52], "Ga117": [0.43, 1.75, 2.56], "Ga90": [2.17, 2.27, 0.02], "Ga87": [-0.84, 3.05, 0.02], "Ga89": [3.07, -0.77, 0.0], "Ga82": [-3.06, 0.82, 0.07], "Ga85": [0.92, -3.04, -0.01], "Ga81": [-2.17, -2.32, 0.04], "Ga53": [-1.73, -0.5, -2.62], "N41": [0.03, 0.01, -3.19], "Ga113": [-1.74, -0.5, 2.63]}}, "change of HSE06's formation energy in a cell of twice the area, eV": -0.04}, {"charge": "−3", "formation_energy_eV": {"HSE06": 13.55, "HISS": 15.0, "r²SCAN": 11.75}, "in_HSE06": {"net_spin_moment_mu_B": 0, "atoms": [{"atom": "N68", "bonds_angstrom": {"Ga81": 1.837, "Ga82": 1.838, "Ga53": 1.844}, "bond_angles_degrees": [113.9, 115.5, 115.8], "iao_charge": -0.92, "iao_charge_in_the_clean_stack": -0.86}, {"atom": "N72", "bonds_angstrom": {"Ga87": 1.838, "Ga90": 1.841, "Ga57": 1.843}, "bond_angles_degrees": [113.7, 114.1, 116.3], "iao_charge": -0.92, "iao_charge_in_the_clean_stack": -0.86}, {"atom": "N101", "bonds_angstrom": {"Ga116": 1.841, "Ga113": 1.843, "Ga117": 1.843}, "bond_angles_degrees": [116.6, 117.6, 117.9], "iao_charge": -0.92, "iao_charge_in_the_clean_stack": -0.86}, {"atom": "N71", "bonds_angstrom": {"Ga85": 1.842, "Ga89": 1.845, "Ga56": 1.846}, "bond_angles_degrees": [113.5, 114.2, 116.8], "iao_charge": -0.92, "iao_charge_in_the_clean_stack": -0.85}], "distances_across_the_defect_angstrom": {"N68–N72": 3.5, "N72–N101": 3.53, "N72–N71": 3.53, "N68–N71": 3.54, "N68–N101": 3.55, "N101–N71": 3.58}, "largest_move_of_a_host_atom_angstrom": {"within 5 Å": 0.29, "beyond": 0.17}, "localised_orbitals": [{"eV": 1.14, "spin": "both", "filling": 1.0, "share_on_the_near_atoms": 0.71, "largest_shares": {"N101": 0.17, "N71": 0.16, "N72": 0.14, "N68": 0.13}}, {"eV": 1.83, "spin": "both", "filling": 1.0, "share_on_the_near_atoms": 0.78, "largest_shares": {"N101": 0.33, "N71": 0.24, "N72": 0.08}}, {"eV": 1.87, "spin": "both", "filling": 1.0, "share_on_the_near_atoms": 0.79, "largest_shares": {"N72": 0.29, "N68": 0.2, "N101": 0.15, "N71": 0.05}}, {"eV": 1.98, "spin": "both", "filling": 1.0, "share_on_the_near_atoms": 0.77, "largest_shares": {"N68": 0.3, "N71": 0.21, "N72": 0.15}}], "included_correction_for_periodic_images_eV": 1.1, "near_atoms_angstrom": {"N68": [-1.94, -0.55, -0.69], "N72": [0.49, 1.97, -0.65], "N71": [1.49, -1.42, -0.68], "N101": [-0.01, 0.01, 2.25], "Ga116": [1.32, -1.24, 2.48], "Ga57": [0.45, 1.77, -2.48], "Ga53": [-1.74, -0.51, -2.52], "Ga82": [-3.02, 0.75, 0.02], "Ga56": [1.33, -1.27, -2.51], "Ga81": [-2.16, -2.24, 0.0], "Ga90": [2.18, 2.27, 0.03], "Ga117": [0.44, 1.77, 2.57], "Ga87": [-0.85, 3.03, 0.02], "Ga85": [0.9, -3.03, -0.02], "Ga113": [-1.74, -0.51, 2.59], "Ga89": [3.09, -0.77, 0.0], "N41": [0.02, 0.0, -3.19]}}, "change of HSE06's formation energy in a cell of twice the area, eV": -0.08}], "to_add_to_HSE06's_formation_energies_eV": {"with Ga from GaN that is in equilibrium with the element N": -1.12}, "agreement_of_the_functionals": {"formation_energies_of_one_sign": "8 of 8"}, "run_times": ["r²SCAN relaxation in our DFT code, 72 runs (274 to 275 atoms): 97 to 2,677 s each on 16 vCPUs (AMD EPYC, AMD EPYC 9755, Intel Xeon, Intel Xeon 6975P-C, Intel Xeon Platinum 8488C).", "search of the defect's forms with the learned potential PET-MAD, 2 runs (274 atoms): 350 to 442 s each on 16 vCPUs (AMD EPYC).", "r²SCAN single point with a search for lower states in our DFT code, 12 runs (274 to 275 atoms): 134 to 1,175 s each on 16 vCPUs (AMD EPYC, Intel Xeon).", "r²SCAN rough single points on the proposed forms in our DFT code, 4 runs (274 atoms): 188 to 586 s each on 16 vCPUs (AMD EPYC, Intel Xeon).", "relaxations with a learned potential, and not DFT, 16 runs (274 atoms): 6 to 17 s each on one shared H100.", "HSE06 relaxation in our DFT code (275 atoms): 426 s on 16 vCPUs (AMD EPYC).", "HSE06 single point with a search for lower states in our DFT code (275 atoms): 43 s on one H200.", "HSE06 relaxation in our DFT code, 21 runs (274 to 549 atoms): 17 to 101 s each on one H100.", "HSE06 single point with a search for lower states in our DFT code, 21 runs (274 atoms): 39 to 204 s each on one H100.", "HISS single point with a search for lower states in our DFT code, 9 runs (274 to 275 atoms): 54 to 141 s each on one H100.", "TASK single point with a search for lower states in our DFT code, 8 runs (274 atoms): 13 to 38 s each on one H100.", "TASK single point with a search for lower states in our DFT code (275 atoms): 131 s on 16 vCPUs (AMD EPYC).", "r²SCAN relaxation in our DFT code (275 atoms): 13 s on one H100.", "HSE06 relaxation in our DFT code (550 atoms): 34 s on one H200."]}